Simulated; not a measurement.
{"formula": "Ca2Sn3", "space_group": "P4/mbm", "property": "Bader charges", "method": {"name": "r²SCAN, with Bader's analysis of the density", "program": "our DFT code", "known_error": "In our tests on over 100 crystals, our DFT code's and VASP's mean charges of an element differed by 0.01 e in the median, and by about 0.3 e at most, in perchlorates, where our DFT code's match a calculation with all the electrons."}, "notes": ["Sites are numbered by element in the order of the structure's list, and are given only where an element's atoms differ by 0.05 e or more.", "A Bader charge is not an oxidation state: in a salt it's usually smaller, and in an alloy it also counts how the atoms share the space.", "Our own script averages the atoms' charges, and gives any maximum of the density on a bond between two like atoms of a non-metal or metalloid to those atoms.", "Electrons between the atoms, as in an electride, count as an atom's unless the density has a maximum there.", "The values leave out spin–orbit coupling."], "values": {"mean_charges_e": {"Ca": 1.37, "Sn": -0.92}, "charges_of_unlike_sites_e": {"Sn1": -0.53, "Sn2": -1.11}, "mean_basin_volumes_Å3": {"Ca": 15.8, "Sn": 38.2}}, "structure": {"cell": {"a": 7.899, "c": 4.682}, "sites": [["Ca", "4g", 0.1736, 0.6736, 0], ["Sn", "2b", 0, 0, 0.5], ["Sn", "4h", 0.3716, 0.8716, 0.5]], "relaxed_in": "r²SCAN", "starting_structure": "a calculated one from the Alexandria database"}, "ground_state": {"method": "r²SCAN", "program": "our DFT code", "energy_above_hull_meV_per_atom": 53, "magnetic_order": "none"}, "run_times": {"this_property": ["Our DFT code, r²SCAN single point with Bader charges (10 atoms, 300 k-points): 23 s on 4 vCPUs (AMD EPYC)."]}}